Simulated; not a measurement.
{"formula": "CaMo2O7", "space_group": "P2_1", "property": "electric field gradients and quadrupole couplings", "method": {"name": "r²SCAN", "program": "dft", "known_error": "In our tests on 74 crystals, 83 quadrupole couplings of various elements lay typically 10% from the measured ones, and within 25% four times in five, though small ones can be far off."}, "notes": ["The gradients are for atoms at rest. Vzz is the tensor's principal value of largest size. A coupling is the size of eQVzz/h, for the isotope's tabulated quadrupole moment Q (Stone, IAEA, INDC(NDS)-0833, 2021). A site's number counts its element's sites in the structure's order.", "The remaining notes are on the crystal's structure and ground state.", "In a wide-gap oxide of Ti, V, Nb, Ta, Mo or W, the gap in r²SCAN is typically 0 to 15% below the measured edge of absorption, by our tests."], "caution": "Some of these results are doubtful; see the notes after them.", "values": {"sites": {"Ca": {"Vzz_1e21_V_per_m2": 3.22, "asymmetry": 0.79, "isotope": "43Ca", "quadrupole_coupling_size_MHz": 3.18, "highest_NQR_line_MHz": 0.636}, "Mo1": {"Vzz_1e21_V_per_m2": 6.4, "asymmetry": 0.5, "isotope": "95Mo", "quadrupole_coupling_size_MHz": 3.4, "highest_NQR_line_MHz": 0.977}, "Mo2": {"Vzz_1e21_V_per_m2": -5.75, "asymmetry": 0.54, "isotope": "95Mo", "quadrupole_coupling_size_MHz": 3.06, "highest_NQR_line_MHz": 0.873}, "O1": {"Vzz_1e21_V_per_m2": -3.59, "asymmetry": 0.73, "Vzz_axis": "at 86° to its shortest bond (to Mo)", "isotope": "17O", "quadrupole_coupling_size_MHz": 2.22, "highest_NQR_line_MHz": 0.614}, "O2": {"Vzz_1e21_V_per_m2": -3.53, "asymmetry": 0.65, "Vzz_axis": "at 86° to its shortest bond (to Mo)", "isotope": "17O", "quadrupole_coupling_size_MHz": 2.18, "highest_NQR_line_MHz": 0.612}, "O3": {"Vzz_1e21_V_per_m2": -2.21, "asymmetry": 0.85, "Vzz_axis": "at 81° to its shortest bond (to Mo)", "isotope": "17O", "quadrupole_coupling_size_MHz": 1.37, "highest_NQR_line_MHz": 0.37}, "O4": {"Vzz_1e21_V_per_m2": -2.18, "asymmetry": 0.67, "Vzz_axis": "at 81° to its shortest bond (to Mo)", "isotope": "17O", "quadrupole_coupling_size_MHz": 1.35, "highest_NQR_line_MHz": 0.377}, "O5": {"Vzz_1e21_V_per_m2": 3.51, "asymmetry": 0.59, "Vzz_axis": "at 70° to its shortest bond (to Mo)", "isotope": "17O", "quadrupole_coupling_size_MHz": 2.17, "highest_NQR_line_MHz": 0.615}, "O6": {"Vzz_1e21_V_per_m2": 1.77, "asymmetry": 0.5, "Vzz_axis": "along a", "isotope": "17O", "quadrupole_coupling_size_MHz": 1.1, "highest_NQR_line_MHz": 0.314}, "O7": {"Vzz_1e21_V_per_m2": 4.94, "asymmetry": 0.12, "Vzz_axis": "at 21° to its shortest bond (to Mo)", "isotope": "17O", "quadrupole_coupling_size_MHz": 3.06, "highest_NQR_line_MHz": 0.914}}}, "structure": {"cell": {"a": 6.99, "b": 7.333, "c": 7.359, "beta": 100.93}, "sites": [["Ca", "2a", 0.1264, 0, 0.0391], ["Mo", "2a", 0.2429, 0.1082, 0.5648], ["Mo", "2a", 0.3541, 0.5095, 0.0878], ["O", "2a", 0.1019, 0.0457, 0.7267], ["O", "2a", 0.1699, 0.9959, 0.3533], ["O", "2a", 0.1865, 0.6843, 0.012], ["O", "2a", 0.2056, 0.3163, 0.0663], ["O", "2a", 0.2274, 0.3369, 0.5315], ["O", "2a", 0.4765, 0.9905, 0.0546], ["O", "2a", 0.4925, 0.548, 0.3247]], "relaxed_in": "r²SCAN", "starting_structure": "a calculated one from the Alexandria database"}, "ground_state": {"method": "r²SCAN", "program": "dft", "energy_above_hull_meV_per_atom": 98, "magnetic_order": "none"}, "notes_on_the_results": {"notes": ["By Löwdin's projections, O1's p orbital along the axis of Vzz holds 1.68 electrons, and the two across it 1.56 each on average; O2's p orbital along the axis of Vzz holds 1.68 electrons, and the two across it 1.57 each on average; O7's p orbital along the axis of Vzz holds 1.54 electrons, and the two across it 1.68 each on average. These counts move charge from anions to cations, so they compare only between sites with like neighbours, and to about 0.03 electron. In our tests an imbalance of under 0.2 electron followed the gradient poorly.", "Where the asymmetry is near 1, Vzz's sign and axis say little."]}, "run_times": {"this_property": ["r²SCAN single point with electric field gradients (20 atoms, 120 k-points): 16 s on 16 vCPUs (AMD EPYC).", "r²SCAN single point (20 atoms, 120 k-points): 24 s on 16 vCPUs (AMD EPYC).", "Together these used 11 vCPU-minutes."]}}